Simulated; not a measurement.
{"formula": "Bi2Te3", "space_group": "R-3m", "property": "a dopant's or impurity's charge states, levels and formation energy", "of": {"defect": "interstitial H"}, "series": ["Guests between the atoms in Bi2Te3 (R-3m)", "H between the atoms in different crystals"], "results": {"r²SCAN+rVV10": {"method": {"name": "r²SCAN+rVV10 supercell at one k-point, searched from several starting structures in PBEsol, corrected for its size, and set against HSE06's band edges, with the energies of the states that are stable or nearly so from a larger supercell of 95 atoms at four k-points", "program": "VASP 6.6.1 for the supercells and the alignment of the band edges, and our DFT code for the host's permittivities, gap in HSE06 and competing phases, with our own scripts for the search, the relaxations and the size correction", "known_error": "As it's run here, 10 levels of interstitial hydrogen were 0.07 eV from measured ones on average, or 25% of their mean depth, and mostly too deep. For impurities of all sorts it missed our pass mark in Ge, since it lacked over a fifth of the levels and it often mistook the change from one guest to another: 29 levels were 24% of the gap off on average, and mostly too high. The tests of the method as it's run here weren't blind: the calculation, and our rules for which values count, were refined after results on those cases had been seen, though nothing was fitted to them. With earlier builds and no larger supercell, a blind test passed our mark on hydrogen in eight semiconductors, whose depths were 0.07 eV from measured ones on average (17% of the mean depth). Formation energies were checked only for 8 interstitial 3d metals in Si, and were 0.43 eV (16%) from measured ones on average, and mostly too low.", "formation_energies": "They are VASP's, all raised by 0.01 eV, which is our DFT code's difference from it on single points at a charge of +1, each with its own elements. That is because VASP's PAW files here are lighter."}, "values": {"host_band_gap_in_HSE06_eV": 0.84, "stable_charges": [1, -1], "transition_levels": [{"charges": "+1/-1", "below_conduction_band_eV": 0.19}], "formation_energy_with_fermi_level_at_valence_band_top_eV": {"+1": 1.16, "0": 1.96, "-1": 2.47}, "formation_energy_with_fermi_level_in_mid_gap_eV": 1.58, "growth_for_these_energies": {"favours_the_defect": "most", "chemical_potentials_from_elements_at_0_K_eV": {"H": -0.71}, "in_equilibrium_with": ["H₂ gas at 1000 K and 1 bar"]}}, "bader_charges": {"method": "Bader's partition of r²SCAN+rVV10's density in our DFT code, on VASP's structures and spins, in units of e. They are usually much smaller than formal charges.", "by_the_cell's_charge": {"+1": {"guest": -0.07, "nearest_neighbours": [{"element": "Te", "count": 2, "mean_charge": -0.28, "in_the_perfect_crystal": -0.42}]}, "−1": {"guest": -0.3, "nearest_neighbours": [{"element": "Bi", "count": 1, "mean_charge": 0.77, "in_the_perfect_crystal": 0.74}]}}}, "second_code": {"method": "Our DFT code repeated the stable states in r²SCAN+rVV10 as single points on VASP's structures and spins, with its own PAW files and its own energies of the elements. It then searched each for a lower electronic state, with the spin free and the atoms held. The structures, the band edges, any change in a larger supercell and any hydrogen-like estimate are taken from the first calculation, so those aren't checked.", "levels_above_valence_band": {"(+1/−1)": {"dft_eV": 0.64, "difference_as_percent_of_the_gap": -1.7}}, "formation_energy_from_the_elements_in_mid_gap": {"VASP_eV": 0.86, "dft_eV": 0.87, "difference_as_percent": 0.6}, "search_by_charge": {"+1": "It found no state more than 0.05 eV lower.", "−1": "It found no state more than 0.05 eV lower."}}, "g0w0": {"method": "Our DFT code ran G₀W₀ from r²SCAN, without spin–orbit coupling, on the host's own cell, with a k-mesh of 7×7×3, and on the defect's closed shells, with the supercell's 50 sites and one k-point. A closed shell's quasiparticle gives the level with the atoms held, and our own code corrects that for the cell's size, taking its charge as a point. VASP's energy of the relaxation that follows is added where an electron leaves, and subtracted where one arrives. A level that takes several electrons at once is the mean of its steps. These levels weren't converged in the cell's size or checked against measurements, and a d or f level can depend strongly on the functional from which G₀W₀ starts.", "host's_gap_eV": 0.81, "levels": {"(+1/−1)": {"r²SCAN+rVV10's_level_as_percent_of_HSE06's_gap": 78, "G₀W₀'s_level_above_its_valence_band_eV": 0.62, "as_percent_of_its_gap": 76, "steps": [{"from_charge": 1, "to_charge": 0, "G₀W₀'s_level_with_the_atoms_held_eV": 1.35, "r²SCAN+rVV10's_relaxation_energy_eV": 0.4, "doubt": "Relaxed from its copy nearest the initial structure, the final state lies 0.25 eV higher in this supercell, so the relaxation energy is unsure by at least that difference.", "change_in_a_larger_supercell_eV": -0.12}, {"from_charge": -1, "to_charge": 0, "G₀W₀'s_level_with_the_atoms_held_eV": -0.12, "change_in_a_larger_supercell_eV": -0.12, "doubt": "With the atoms held in the first supercell, the carrier may be mixed with its band, so this relaxation energy isn't settled, and the level is less sure."}]}}}}, "HSE06": {"method": {"name": "HSE06 supercell at one k-point, with the atoms relaxed from where r²SCAN+rVV10 left them after a search in PBEsol, and corrected for its size, with r²SCAN+rVV10's changes of energy in a larger supercell of 95 atoms at four k-points", "program": "Our DFT code, after the semilocal runs in VASP 6.6.1, with our own scripts for the search, the relaxations and the size correction", "known_error": "As it's run here, 10 levels of interstitial hydrogen were 0.06 eV from measured ones on average, or 23% of their mean depth. For impurities of all sorts it missed our pass mark in Ge, since it lacked over a fifth of the levels and it often mistook the change from one guest to another: 30 levels were 24% of the gap off on average, and mostly too high. The tests of the method as it's run here weren't blind: the calculation, and our rules for which values count, were refined after results on those cases had been seen, though nothing was fitted to them. With an earlier build of VASP, no larger supercell and the atoms held, a blind test passed our mark on hydrogen in eight semiconductors, whose depths were 0.09 eV from measured ones on average (20% of the mean depth)."}, "values": {"host_band_gap_eV": 0.86, "stable_charges": [1, -1], "transition_levels": [{"charges": "+1/-1", "above_valence_band_eV": 0.64, "below_conduction_band_eV": 0.22}]}}, "DD-RSH-CAM": {"method": {"name": "DD-RSH-CAM supercell at one k-point, with the atoms relaxed from where r²SCAN+rVV10 left them after a search in PBEsol, and corrected for its size, with r²SCAN+rVV10's changes of energy in a larger supercell of 95 atoms at four k-points", "program": "Our DFT code, after the semilocal runs in VASP 6.6.1, with our own scripts for the search, the relaxations and the size correction", "known_error": "As it's run here, 10 levels of interstitial hydrogen were 0.18 eV from measured ones on average, or 67% of their mean depth, and mostly too deep. We count that as a miss. For impurities of all sorts it missed our pass mark in Ge, since it lacked over a fifth of the levels and it often mistook the change from one guest to another: 30 levels were 23% of the gap off on average, and mostly too high. The tests of the method as it's run here weren't blind: the calculation, and our rules for which values count, were refined after results on those cases had been seen, though nothing was fitted to them. With an earlier build of VASP, no larger supercell and the atoms held, a blind test passed our mark on hydrogen in eight semiconductors, whose depths were 0.13 eV from measured ones on average (29% of the mean depth)."}, "values": {"host_band_gap_eV": 0.7, "stable_charges": [1, -1], "transition_levels": [{"charges": "+1/-1", "below_conduction_band_eV": 0.16}]}}}, "formation_energy_from_the_elements_in_mid_gap": {"about": "The guest comes from its element at 0 K, and any atom that it replaces returns to its own, so no compound limits their chemical potentials. The Fermi level is in the middle of HSE06's gap, and each method has its own lowest charge there. The elements have r²SCAN's structures and magnetic orders in each method, but for weak moments and moves worth under 0.05 eV, and any change that r²SCAN found in a larger supercell is added in each. Unless it's noted otherwise, the r²SCAN and rev-vdW-DF2 values are VASP's, shifted by our DFT code's difference from it on single points in r²SCAN. The HSE06 value comes from the same code and supercells as its levels, with no dispersion forces. The rev-vdW-DF2 value comes from single points in VASP on r²SCAN's structures and spins, at each charge within 0.5 eV of the lowest in r²SCAN. HSE06's and rev-vdW-DF2's formation energies haven't been checked against measurements.", "r²SCAN+rVV10": {"program": "VASP, shifted towards our DFT code", "charge": 1, "energy_eV": 0.87}, "HSE06": {"program": "our DFT code", "charge": 1, "energy_eV": 0.9, "by_charge_with_fermi_level_at_valence_band_top_eV": {"+1": 0.47, "−1": 1.76}}, "rev-vdW-DF2": {"program": "VASP, shifted towards our DFT code", "charge": 1, "energy_eV": 0.9}, "agreement": {"on_the_sign": "they agree", "spread_eV": 0.03, "spread_as_percent_of_the_mean_size": 3}}, "explaining_quantities": {"about": "These are for the first supercell, and the charges that came out stable, except those whose energy is only an estimate. Each functional relaxes from the last one's structure, and stops once it's predicted to gain under 8 meV more (16 in r²SCAN, after its first step), so distances may be a few hundredths of an Å off its own minimum, or still the last one's. One k-point can split bonds that should be equal, by as much as 6% for a soft centre in a narrow gap, and so a splitting of that size doesn't show a real distortion. A guest's move off its site may be false too. Orbitals are Kohn–Sham ones at the supercell's one k-point, which misses the band edges, and count from that functional's own valence-band top with no correction for the cell's charge, so they aren't transition levels. The nearest atoms needn't all be bonded.", "host_band_edges_on_r²SCAN+rVV10's_structure_with_the_mean_potentials_aligned": {"r²SCAN+rVV10": {"valence_band_top_eV": 0.0}, "HSE06": {"valence_band_top_eV": -0.18}}, "host_static_permittivity_in_r²SCAN_principal_values": [23.5, 102.9, 102.9], "r²SCAN+rVV10": {"moments_and_shares": "within VASP's atomic spheres", "by_charge": {"+1": {"nearest_atoms_Å": {"Te": [1.9, 3.66, 3.67]}, "largest_move_of_a_host_atom_Å": 0.19, "the_cell's_moment_μB": 0, "highest_filled_orbital": {"eV": -0.32, "percent_on_the_guest": 0}, "lowest_empty_orbital": {"eV": 1.14, "percent_on_the_guest": 2}}, "-1": {"nearest_atoms_Å": {"Bi": [1.84], "Te": [3.02, 3.05, 3.05]}, "largest_move_of_a_host_atom_Å": 0.99, "the_cell's_moment_μB": 0, "highest_filled_orbital": {"eV": -0.2, "percent_on_the_guest": 1}, "lowest_empty_orbital": {"eV": 1.19, "percent_on_the_guest": 0}}}}, "HSE06": {"moments_and_shares": "Hirshfeld's and Voronoi's, in our DFT code", "by_charge": {"+1": {"nearest_atoms_Å": {"Te": [1.99, 3.68, 3.69]}, "largest_move_of_a_host_atom_Å": 0.21, "the_cell's_moment_μB": 0, "highest_filled_orbital": {"eV": -0.31, "percent_on_the_guest": 0}, "lowest_empty_orbital": {"eV": 1.44, "percent_on_the_guest": 1}}, "-1": {"nearest_atoms_Å": {"Bi": [1.82], "Te": [3.04, 3.05, 3.06]}, "largest_move_of_a_host_atom_Å": 1.0, "the_cell's_moment_μB": 0, "highest_filled_orbital": {"eV": -0.2, "percent_on_the_guest": 1}, "lowest_empty_orbital": {"eV": 1.47, "percent_on_the_guest": 1}}}}, "DD-RSH-CAM": {"moments_and_shares": "Hirshfeld's and Voronoi's, in our DFT code", "by_charge": {"+1": {"nearest_atoms_Å": {"Te": [1.93, 1.97, 3.66, 3.67]}, "largest_move_of_a_host_atom_Å": 0.21, "the_cell's_moment_μB": 0, "highest_filled_orbital": {"eV": -0.34, "percent_on_the_guest": 0}, "lowest_empty_orbital": {"eV": 1.25, "percent_on_the_guest": 2}}, "-1": {"nearest_atoms_Å": {"Bi": [1.82], "Te": [3.03, 3.04, 3.05]}, "largest_move_of_a_host_atom_Å": 0.99, "the_cell's_moment_μB": 0, "highest_filled_orbital": {"eV": -0.23, "percent_on_the_guest": 1}, "lowest_empty_orbital": {"eV": 1.29, "percent_on_the_guest": 1}}}}}, "structure": {"host": {"relaxed_in": "r²SCAN+rVV10", "relaxed_by": "our DFT code", "cell": {"a": 4.395, "c": 31.38}, "sites": [["Bi", "6c", 0, 0, 0.3984], ["Te", "3a", 0, 0, 0], ["Te", "6c", 0, 0, 0.2137]], "starting_structure": "a measured one from the Crystallography Open Database"}, "defect_in_r²SCAN+rVV10": {"supercell_vectors_Å": [[-10.987, 3.806, 0.0], [-2.197, 6.344, -10.46], [-2.197, -8.881, -10.46]], "the_16_nearest_atoms_from_the_guest_by_charge_Å": {"+1": [["Te", -1.08, -0.57, 1.45], ["Te", 1.1, 0.59, -1.48], ["Te", -3.31, 0.6, -1.44], ["Te", 3.34, -0.6, 1.4], ["Te", 1.17, 3.22, 1.38], ["Te", -1.14, -3.23, -1.41], ["Bi", 1.15, -1.9, 3.18], ["Bi", -1.02, 2.01, 3.15], ["Bi", 1.05, -2.02, -3.17], ["Bi", -1.12, 1.9, -3.22], ["Te", 1.11, -4.39, 1.41], ["Te", -1.09, 4.39, -1.44], ["Te", -3.25, 3.23, 1.41], ["Te", 3.28, -3.23, -1.44], ["Bi", 3.33, 1.9, 3.14], ["Bi", -3.3, -1.91, -3.17]], "-1": [["Bi", 0.1, -0.01, -1.84], ["Te", -2.08, 1.25, 1.79], ["Te", -2.4, -1.57, -1.04], ["Te", 0.12, 2.9, -0.96], ["Te", 0.15, -2.57, 1.81], ["Te", 2.58, -1.53, -0.97], ["Te", 2.33, 1.33, 1.78], ["Bi", 0.13, 0.0, 3.47], ["Te", -4.25, 2.44, -1.09], ["Bi", -4.3, -0.07, -2.86], ["Bi", -2.08, 3.79, -2.84], ["Te", 4.47, 2.46, -1.08], ["Te", 0.06, -5.13, -1.1], ["Bi", 2.31, 3.81, -2.86], ["Bi", -2.14, -3.91, -2.9], ["Bi", 2.29, -3.87, -2.86]]}}}, "notes": {"on all the methods": ["Charges from +1 to −1 were calculated, in a supercell of 50 atoms whose images lie 11.6 Å apart. There, at one mean-value k-point, away from Γ, VASP relaxed 61 defect structures with PBEsol, and then, with r²SCAN+rVV10, the best at each charge that the defect held. A relaxation stops, often at its first step in the second functional, once it is predicted to gain under 4 meV more in the first or 8 meV in the second (16 after its first step), and that gain is counted. One that runs out of steps may have up to 50 meV left. The size correction (after Kumagai and Oba) uses a static permittivity of 23 to 103 by axis. Of the structures in PBEsol, 36 began from random places, at charges of +1, 0 and −1. Where PBEsol left other forms near the best there, the lowest few were relaxed in r²SCAN+rVV10 too. Last, one in PBEsol began from the best structure of a nearby charge. That stage, with its finds carried to nearby charges, lowered the first supercell's own state by 0.20 eV at 0 and 0.17 eV at −1. Since the first supercell's size can decide between close structures, one more of them, at a charge of +1, was relaxed in r²SCAN+rVV10 in a larger one too. No clearly lower state came of that.", "Only its likeliest places and some random ones were calculated, so a lower one may have been missed.", "Only the nearest neighbours are listed, so longer bonds may be left out.", "Every value leaves out spin–orbit coupling, which in r²SCAN+rVV10 narrows the host's gap by 0.60 eV (88%).", "The host was relaxed with its symmetry kept. On a coarser k-mesh that both codes took, VASP's gap with the supercell's PAW files differs from our DFT code's in HSE06 by −0.060 eV (−7.1%), and in DD-RSH-CAM by −0.023 eV (−3.4%). The conduction-band bottom is set by our DFT code's gap, so depths below it from VASP's cells would change by as much against VASP's own.", "DD-RSH-CAM's share of exact exchange comes from the electronic permittivity in r²SCAN, and wasn't made self-consistent. Fitted to the screening in the random-phase approximation on r²SCAN's bands, its inverse range is 1.16 Å⁻¹.", "Spin–orbit coupling closes the host's gap in r²SCAN, or nearly does, and may invert its bands, so that gap's change may understate how far the edges move.", "The search can still miss a lower structure. In 91 settled defects of a random sample, twelve further random starting structures at each charge that they held lowered the least energy at some Fermi level by over 0.1 eV in 11, in r²SCAN's first supercell. The median of those falls was 0.4 eV (17% of the gap), and the largest 1.9 eV. Counting unstable charges too, 27 of 424 states fell by over 0.1 eV. This record's values include no such further random structures.", "At a charge of 0, the stage with random starts replaced the search's earlier state, for a gain of under 0.5 eV. That earlier state didn't go on to any larger supercell or hybrid, where it could be the lower. ", "To scale any error here, 0.1 eV is 12% of this crystal's gap in HSE06. The tests and other runs of ours that the methods' notes cite mostly used earlier builds of the programs."], "on r²SCAN+rVV10": ["Aligned by the mean electrostatic potential, HSE06's valence-band top lies 0.18 eV below r²SCAN+rVV10's, and its conduction-band bottom level with r²SCAN+rVV10's, whose gap is 0.66 eV with the supercell's settings. Unless it is said below, a deep level stays put while those edges move, so its depth changes by that edge's shift.", "With r²SCAN+rVV10, VASP also relaxed the states that are stable or nearly so in a larger supercell, of 95 atoms whose images lie 15.2 Å apart, and corrected them likewise. That changed their energies by +0.10 eV at +1 and −0.15 eV at −1. In that cell they and the perfect crystal were last relaxed with four k-points in place of one, which by itself changed their energies by up to 0.13 eV. One more state was run in that cell, but at a charge of 0, a carrier that was held in the first cell didn't stay localised there by our test, which can be too strict, so its energy is less sure. The results include those changes, while the structures and the relaxation that follows a capture are the first cell's. Any other charge takes the change of the nearest one that was repeated. Counting from the valence-band top, the first cell alone gave (+1/−1) at 0.78 eV. A still larger cell might move (+1/−1) and the formation energy by up to as much again, either way.", "The level (+1/−1) takes more than one electron at once (negative U), and there the charge 0 lies 0.15 eV higher.", "At a charge of −1, it has 1 Bi at 1.84 Å, and one Bi atom has moved 1.0 Å towards it.", "The following capture's numbers are only for information, and aren't settled, since a carrier didn't stay localised in the larger supercell. At a charge of −1 the defect can capture a hole from the valence-band top, which frees 0.51 eV. The atoms then rearrange, by 16.7 amu^½ Å in mass-weighted distance, and give 0.66 eV to phonons, which is more than that, so it gives off no light. Of that relaxation, 0.03 eV is the correction for the cell's size, mostly for the ions' polarisation beyond it. The motion and its forces are only those within the cell. An atom moves by 1.5 Å or more, even to the nearest copy of the final structure. Any error in HSE06's gap passes into these energies. So this capture's relaxation probably includes a step from one well to another, which one pair of parabolas doesn't describe, and no phonon energy, Huang–Rhys factor, barrier or width is given. This capture is at the level (0/−1), 0.51 eV above the valence-band top and 0.34 eV below the conduction-band bottom. That isn't among the levels above, since the state at a charge of 0 misses being stable by 0.15 eV where it comes nearest. In that state, with one unpaired electron and 50% of the atoms' spin on two Bi, it has 2 Te at 1.91 to 1.96 Å.", "H₂ is taken as no richer than at 1000 K and 1 bar, and all else is at 0 K.", "The chemical potentials rest on energies at 0 K in r²SCAN+rVV10, by our DFT code, of the elements, the host and any competing phases, each relaxed within its symmetry and searched for lower magnetic states in small cells. Those phases were picked from lists of known and predicted crystals by earlier calculations and learned potentials' estimates, so one may have been missed. Unmeasured cells that seem to be only the host with a little of the guest weren't counted."], "on HSE06": ["Our DFT code then relaxed the perfect cell and four of the defect's structures in HSE06, on the same lattice but without dispersion forces. The perfect cell's atoms moved by up to 0.03 Å, which gained 0.03 eV, and the defect's structures were given the same moves beforehand. The valence-band top and the gap of 0.86 eV are HSE06's by our DFT code for the crystal's own cell, whose atoms were relaxed likewise, but on a k-mesh and with its symmetry kept. That widened the gap by 0.02 eV.", "At each structure's end our DFT code searched for a lower electronic state, with the net spin free. The atoms were held in that search, so it can miss a state that is lower only once they have moved. For the states that count it found none more than 0.03 eV lower.", "With r²SCAN+rVV10, VASP also relaxed the states that are stable or nearly so in a larger supercell, of 95 atoms whose images lie 15.2 Å apart, and corrected them likewise. That changed their energies by +0.10 eV at +1 and −0.15 eV at −1. In that cell they and the perfect crystal were last relaxed with four k-points in place of one, which by itself changed their energies by up to 0.13 eV. One more state was run in that cell, but at a charge of 0, a carrier that was held in the first cell didn't stay localised there by our test, which can be too strict, so its energy is less sure. HSE06 wasn't run in that cell, and its energies at those charges are given the same changes. A still larger cell might move a level by up to as much again, either way. Any other charge takes the change of the nearest one that was repeated.", "As the Fermi level rises through the gap, the defect's charge goes from +1 to −1. (+1/−1) lies 0.64 eV above the valence-band top and 0.22 eV below the conduction-band bottom. It takes more than one electron at once (negative U), and there the charge 0 lies 0.22 eV higher.", "Counting from the valence-band top, the study from r²SCAN+rVV10's energies, in HSE06's gap of 0.84 eV on r²SCAN's structure, has (+1/−1) at 0.66 eV.", "At a charge of −1, it has 1 Bi at 1.82 Å, and one Bi atom has moved 1.0 Å towards it.", "The defect's own relaxation in HSE06 gained 0.01 eV at +1, 0.01 eV at 0 and 0.02 eV at −1.", "From H₂ gas at 1000 K and 1 bar, whatever else that would form, H⁺ costs 1.18 eV with the Fermi level at the valence-band top.", "The following capture's numbers are only for information, and aren't settled, since one of its two states isn't counted as stable. At a charge of 0 the defect can capture an electron from the conduction-band bottom, which frees 0.44 eV. The atoms then rearrange, by 16.7 amu^½ Å in mass-weighted distance, and give 0.54 eV to phonons, which is more than that, so it gives off no light. Of that relaxation, 0.03 eV is the correction for the cell's size, mostly for the ions' polarisation beyond it. The motion and its forces are only those within the cell. An atom moves by 1.5 Å or more, even to the nearest copy of the final structure. By the forces that set off that motion, the phonons' mean energy is 6 meV, and so the Huang–Rhys factor is 92. The two states' parabolas cross 0.00 eV up, which is the classical barrier to capture without light. Any error in HSE06's gap passes into these energies. This capture is at the level (0/−1), 0.43 eV above the valence-band top and 0.44 eV below the conduction-band bottom. That isn't among the levels above, since the state at a charge of 0 misses being stable by 0.22 eV where it comes nearest. In that state, with one unpaired electron and 40% of the atoms' spin on two Bi, it has 2 Te at 1.90 to 1.95 Å."], "on DD-RSH-CAM": ["Our DFT code then relaxed the perfect cell and four of the defect's structures in DD-RSH-CAM, on the same lattice but without dispersion forces. The perfect cell's atoms hardly moved. The valence-band top and the gap of 0.70 eV are DD-RSH-CAM's by our DFT code for the crystal's own cell, whose atoms were relaxed likewise, but on a k-mesh and with its symmetry kept. That hardly changed the gap. DD-RSH-CAM's share of exact exchange falls from 100% at short range to 4% at long range, which is the inverse of the crystal's electronic permittivity, and is half way between at 0.4 Å.", "At each structure's end our DFT code searched for a lower electronic state, with the net spin free. The atoms were held in that search, so it can miss a state that is lower only once they have moved. For the states that count it found none more than 0.03 eV lower.", "With r²SCAN+rVV10, VASP also relaxed the states that are stable or nearly so in a larger supercell, of 95 atoms whose images lie 15.2 Å apart, and corrected them likewise. That changed their energies by +0.10 eV at +1 and −0.15 eV at −1. In that cell they and the perfect crystal were last relaxed with four k-points in place of one, which by itself changed their energies by up to 0.13 eV. One more state was run in that cell, but at a charge of 0, a carrier that was held in the first cell didn't stay localised there by our test, which can be too strict, so its energy is less sure. DD-RSH-CAM wasn't run in that cell, and its energies at those charges are given the same changes. A still larger cell might move a level by up to as much again, either way. Any other charge takes the change of the nearest one that was repeated.", "As the Fermi level rises through the gap, the defect's charge goes from +1 to −1. (+1/−1) lies 0.54 eV above the valence-band top and 0.16 eV below the conduction-band bottom. It takes more than one electron at once (negative U), and there the charge 0 lies 0.14 eV higher.", "Counting from the valence-band top, the study from r²SCAN+rVV10's energies, in HSE06's gap of 0.8 eV, has (+1/−1) at 0.66 eV. That puts (+1/−1) 0.19 eV below HSE06's conduction-band bottom.", "At a charge of +1, it has 2 Te at 1.93 to 1.97 Å. At a charge of −1, it has 1 Bi at 1.82 Å, and one Bi atom has moved 1.0 Å towards it.", "The defect's own relaxation in DD-RSH-CAM gained 0.01 eV at +1, 0.01 eV at 0 and 0.01 eV at −1.", "From H₂ gas at 1000 K and 1 bar, whatever else that would form, H⁺ costs 1.32 eV with the Fermi level at the valence-band top.", "The following capture's numbers are only for information, and aren't settled, since one of its two states isn't counted as stable. At a charge of −1 the defect can capture a hole from the valence-band top, which frees 0.40 eV. The atoms then rearrange, by 16.6 amu^½ Å in mass-weighted distance, and give 0.70 eV to phonons, which is more than that, so it gives off no light. Of that relaxation, 0.03 eV is the correction for the cell's size, mostly for the ions' polarisation beyond it. The motion and its forces are only those within the cell. An atom moves by 1.5 Å or more, even to the nearest copy of the final structure. Any error in DD-RSH-CAM's gap passes into these energies. So this capture's relaxation probably includes a step from one well to another, which one pair of parabolas doesn't describe, and no phonon energy, Huang–Rhys factor, barrier or width is given. This capture is at the level (0/−1), 0.40 eV above the valence-band top and 0.30 eV below the conduction-band bottom. That isn't among the levels above, since the state at a charge of 0 misses being stable by 0.14 eV where it comes nearest."]}, "run_times": ["HSE06 single point, with a search for lower states, in our DFT code (50 atoms): 18 s on one H200.", "HSE06 relaxation, with a search for lower states, in our DFT code, 5 runs (50 to 51 atoms): 17 to 33 s each on one H200.", "HSE06 band edges of the host in our DFT code, 2 runs (5 atoms): 11 to 15 s each on 16 vCPUs (AMD EPYC).", "HSE06 relaxation of the host's own cell in our DFT code (5 atoms): 56 s on 8 vCPUs (Intel Xeon).", "DD-RSH-CAM single point, with a search for lower states, in our DFT code (50 atoms): 26 s on one H200.", "DD-RSH-CAM relaxation, with a search for lower states, in our DFT code, 5 runs (50 to 51 atoms): 15 to 40 s each on one H200.", "DD-RSH-CAM band edges of the host in our DFT code (5 atoms): 17 s on 16 vCPUs (AMD EPYC).", "DD-RSH-CAM relaxation of the host's own cell in our DFT code (5 atoms): 15 s on 8 vCPUs (AMD EPYC).", "HSE06 single point of a reference in our DFT code (2 atoms): 5 s on 8 vCPUs (AMD EPYC).", "HSE06 single point, with a search for lower states, in our DFT code (51 atoms): 13 s on one H100.", "HSE06 relaxation, with a search for lower states, in our DFT code (51 atoms): 1,145 s on 8 vCPUs (Intel Xeon).", "DD-RSH-CAM single point of a reference in our DFT code (2 atoms): 6 s on 8 vCPUs (AMD EPYC).", "DD-RSH-CAM single point, with a search for lower states, in our DFT code (51 atoms): 37 s on one H100.", "DD-RSH-CAM relaxation, with a search for lower states, in our DFT code (51 atoms): 3,505 s on 8 vCPUs (Intel Xeon).", "r²SCAN+rVV10 single point, with a search for lower states, in our DFT code, 3 runs (50 to 51 atoms): 56 to 61 s each on 8 vCPUs (AMD EPYC).", "r²SCAN+rVV10 single point of a reference in our DFT code (2 atoms): 4 s on 8 vCPUs (AMD EPYC).", "G₀W₀ of the host in our DFT code (5 atoms): 56 s on 16 vCPUs (AMD EPYC).", "G₀W₀ of a doped supercell in our DFT code, 2 runs (51 atoms): 172 to 175 s each on 16 vCPUs (AMD EPYC)."]}